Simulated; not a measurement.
{"material": "amorphous SiO₂/largely crystalline HfO₂ with an oxide layer of 75% Bi and 25% La", "family": "dipole layers between amorphous silica and largely crystalline hafnia", "design": {"dopant": "La", "codopant": "Bi", "share": 75}, "added_cations_1e14_per_cm2": {"Bi": 5.44, "La": 1.81}, "method": "Learned potentials made this structure. NEP89 quenched the two films, and PET-MAD relaxed them, and then, with every mass set to 25 u, melted the middle of the stack at 5000 K, held it at 3200 K for 4.5 ps, cooled it to 1400 K in 9 ps and then to 100 K, and relaxed it. r²SCAN at 500 eV (PAW, Γ point, dipole correction) then relaxed it for up to 12 steps, towards 0.12 eV/Å. Atoms tagged 0 stayed where the potentials put them, and those tagged 2 moved as one body. The undoped stacks' and crystalline oxides' values were calculated beforehand in the DFT code, with the same PAW files. A threshold shift is the vacuum step of a blank, which is the same stack with a layer of HfO₂, less this stack's.", "check_against_measurements": "This method missed its check: for six elements, differences between mean shifts were 0.32 V off, where 0.25 was allowed and predicting no change gives 0.44. That supports a large change's direction, and not its size. The other quantities are unchecked. No measured shift was compared for Bi.", "limits": "There is no silicon channel, gate metal or fixed charge, and the layer was put at the interface by hand. The potentials have no explicit long-range electrostatics. PET-MAD's energies favour large dipoles more than r²SCAN's do, so it probably exaggerates differences between layers. The slab's free faces can set its gap. The melt's height is fixed by an assumed volume for each oxide, which the added thickness mostly repeats.", "note": "This is one small glass. Its step scatters from glass to glass by 0.6 to 1.2 V, depending on the layer, so only the mean of many is a prediction. A state's shares are as the DFT code divides it among the atoms, and another division would give other shares.", "zero_of_the_shifts": "The blank only adds HfO₂ to HfO₂, which should shift nothing, yet its vacuum step lies 0.26 ± 0.05 V from that of the stack with no layer, for an unknown cause. So the zero of these shifts is unsure by about that much, and those from the blank were mostly more negative than the measured ones.", "threshold_shift_of_all_cells_V": {"mean": -0.705, "standard_error": 0.06, "cells": 126, "mean_from_the_stack_with_no_layer": -0.448}, "r2SCAN": {"vacuum_step_hafnia_less_silica_eV": -0.686, "slab_gap_eV": 3.441, "highest_filled_state_shares": {"O": 0.9, "Si": 0.0, "Hf": 0.04, "Bi": 0.06, "La": 0.0}, "lowest_empty_state_shares": {"O": 0.47, "Si": 0.02, "Hf": 0.03, "Bi": 0.42, "La": 0.05}, "threshold_shift_V": -0.941, "largest_force_left_eV_per_angstrom": 0.24, "dopants": {"Bi": {"effective_coordination_number": 3.72, "oxygen_bond_angstrom": 2.211, "share_of_its_oxygens_on_Si": 0.45, "share_of_its_oxygens_on_Hf": 0.5}, "La": {"effective_coordination_number": 3.94, "oxygen_bond_angstrom": 2.344, "share_of_its_oxygens_on_Si": 0.56, "share_of_its_oxygens_on_Hf": 0.56}}, "Si_O_Si_bridges": 41, "oxygens_on_one_Si": 14, "O_O_bonds": 0}, "structure_from_the_learned_potentials": {"cell_angstrom": [10.5, 10.5, 30.0], "elements": "O O O Si O Si Si Si O O O O O O Si O Si Si O O O O O O Si O Si O O Si Si Si O Si O O O Si Si O O O O O O O O Si O O O Si O Si O O O O O O Si O Si O Si O Si O Si O Si O O O O O O O Hf O O O O O O Hf Hf Hf O Hf O Hf O O Hf O O O O O O O O O O Hf O O Hf O O O O Hf O Hf Hf O O O O Hf O Hf O O Hf O O O Hf Hf O O Hf Hf Hf Hf O Hf Hf O O Hf Bi O O Bi La Bi O La Bi O Bi O O Bi O O O O O O", "tags": "10100011111111100111100011000101010111110011101110101110000000100111000011211211212212221111122212121121122211221111222221211221111121222221222111111111111111111111", "positions_angstrom": [[3.483, 7.098, 13.012], [4.009, 0.845, 5.948], [4.733, 2.886, 13.693], [4.506, 9.771, 6.063], [3.148, 3.468, 6.416], [2.521, 4.906, 7.012], [3.289, 5.316, 10.024], [9.36, 2.941, 9.398], [2.622, 6.737, 10.524], [8.308, 8.923, 14.675], [0.667, 3.595, 12.701], [6.657, 0.474, 14.176], [9.694, 5.402, 11.262], [7.889, 9.982, 12.254], [8.192, 4.743, 11.236], [4.399, 2.02, 8.308], [7.486, 9.611, 6.255], [4.822, 1.135, 9.657], [3.504, 0.47, 10.329], [1.72, 1.479, 11.775], [7.395, 4.47, 12.604], [7.993, 0.663, 6.114], [10.472, 0.589, 6.498], [8.596, 8.468, 5.84], [6.736, 9.066, 17.459], [6.464, 7.802, 11.386], [9.773, 7.464, 6.396], [3.448, 8.718, 5.352], [9.188, 4.302, 8.526], [2.373, 7.566, 11.921], [3.411, 1.947, 7.011], [7.912, 8.592, 11.453], [0.634, 7.739, 5.507], [3.776, 1.671, 14.298], [2.069, 1.305, 7.669], [0.992, 6.938, 12.601], [8.917, 7.596, 12.278], [8.13, 10.294, 13.873], [10.211, 6.888, 11.61], [8.33, 3.207, 10.628], [2.666, 6.396, 6.304], [0.243, 10.16, 8.894], [8.548, 8.875, 9.972], [2.526, 4.046, 10.76], [10.404, 4.421, 16.732], [9.349, 5.873, 6.324], [5.804, 10.284, 9.648], [2.808, 0.276, 11.762], [0.262, 7.829, 10.405], [8.902, 1.745, 8.392], [5.453, 2.261, 10.62], [9.834, 4.478, 7.037], [4.822, 5.526, 10.603], [1.31, 3.028, 11.342], [0.33, 2.799, 10.04], [1.863, 9.152, 7.192], [10.144, 7.732, 7.973], [6.03, 9.548, 5.482], [9.42, 3.087, 6.232], [0.948, 4.583, 7.186], [9.185, 1.55, 6.792], [3.348, 5.159, 8.37], [6.036, 6.578, 10.339], [7.209, 9.273, 7.818], [2.166, 7.961, 6.078], [7.694, 5.195, 16.608], [10.027, 8.717, 9.264], [2.28, 2.078, 14.718], [1.078, 0.036, 7.554], [4.611, 9.432, 7.661], [5.838, 8.989, 8.616], [5.655, 7.423, 9.004], [3.036, 8.71, 15.519], [1.544, 2.994, 18.733], [1.627, 4.392, 24.595], [0.709, 4.339, 21.039], [8.667, 5.786, 19.246], [4.066, 0.883, 24.645], [2.072, 7.853, 16.96], [4.495, 2.656, 19.379], [1.662, 2.646, 22.639], [8.581, 2.95, 19.867], [1.626, 0.892, 24.592], [6.879, 7.887, 24.596], [1.896, 6.028, 15.81], [5.504, 4.387, 23.122], [0.255, 4.389, 23.12], [8.172, 6.136, 24.22], [0.062, 7.883, 17.011], [6.462, 2.63, 20.145], [5.913, 8.094, 16.472], [1.705, 4.79, 17.519], [3.745, 0.501, 13.101], [4.069, 4.385, 24.646], [5.503, 0.885, 23.123], [9.316, 0.888, 24.648], [4.833, 6.171, 15.09], [1.664, 9.637, 22.638], [0.337, 0.937, 20.997], [9.319, 4.387, 24.646], [7.939, 0.41, 19.623], [0.377, 7.829, 20.897], [9.635, 2.64, 22.83], [2.696, 0.896, 20.108], [0.877, 6.27, 18.789], [8.17, 9.635, 24.221], [9.64, 9.64, 22.832], [4.387, 2.635, 22.832], [6.825, 9.633, 20.581], [3.166, 4.739, 20.394], [6.914, 6.138, 22.637], [9.638, 6.138, 22.826], [2.949, 7.852, 20.71], [2.293, 2.966, 20.632], [5.659, 7.847, 20.992], [8.712, 3.992, 18.025], [8.169, 2.637, 24.223], [4.388, 9.634, 22.83], [6.915, 9.632, 22.639], [6.878, 4.389, 24.593], [1.628, 7.886, 24.589], [4.29, 7.801, 19.268], [1.664, 6.134, 22.634], [9.742, 7.76, 19.08], [5.809, 6.369, 18.937], [4.389, 6.135, 22.83], [0.252, 0.891, 23.122], [5.782, 0.857, 21.032], [6.741, 3.284, 18.148], [6.15, 4.426, 20.949], [1.649, 9.71, 20.37], [9.646, 1.242, 19.328], [9.32, 7.886, 24.642], [8.184, 8.065, 20.441], [0.255, 7.886, 23.118], [5.507, 7.885, 23.123], [2.919, 6.134, 24.218], [2.918, 2.637, 24.221], [4.068, 7.884, 24.646], [7.089, 6.24, 20.478], [2.92, 9.634, 24.22], [6.912, 2.636, 22.64], [6.875, 0.886, 24.593], [1.758, 6.101, 20.619], [6.6, 1.71, 15.894], [0.038, 9.734, 19.088], [2.728, 9.056, 18.505], [3.174, 5.259, 14.246], [0.124, 2.646, 14.726], [3.295, 1.739, 17.943], [6.983, 0.078, 16.996], [8.862, 7.056, 15.752], [4.842, 8.326, 14.595], [5.758, 9.236, 18.809], [5.521, 5.13, 17.185], [9.211, 0.968, 14.137], [7.364, 5.686, 10.2], [6.484, 2.412, 12.412], [3.301, 3.771, 16.844], [3.348, 6.536, 17.952], [4.546, 1.166, 15.68], [2.338, 9.197, 11.818], [9.445, 2.114, 17.514], [8.129, 8.288, 17.762]]}, "structure_after_r2SCAN": {"cell_angstrom": [10.5, 10.5, 30.0], "elements": "O O O Si O Si Si Si O O O O O O Si O Si Si O O O O O O Si O Si O O Si Si Si O Si O O O Si Si O O O O O O O O Si O O O Si O Si O O O O O O Si O Si O Si O Si O Si O Si O O O O O O O Hf O O O O O O Hf Hf Hf O Hf O Hf O O Hf O O O O O O O O O O Hf O O Hf O O O O Hf O Hf Hf O O O O Hf O Hf O O Hf O O O Hf Hf O O Hf Hf Hf Hf O Hf Hf O O Hf Bi O O Bi La Bi O La Bi O Bi O O Bi O O O O O O", "tags": "10100011111111100111100011000101010111110011101110101110000000100111000011211211212212221111122212121121122211221111222221211221111121222221222111111111111111111111", "positions_angstrom": [[3.55, 7.138, 12.916], [4.009, 0.845, 5.948], [4.742, 2.911, 13.567], [4.506, 9.771, 6.063], [3.148, 3.468, 6.416], [2.521, 4.906, 7.012], [3.296, 5.318, 10.022], [9.37, 2.941, 9.403], [2.611, 6.738, 10.49], [8.414, 9.027, 14.51], [0.737, 3.616, 12.723], [6.682, 0.534, 14.02], [9.707, 5.404, 11.238], [7.969, 10.026, 12.124], [8.188, 4.778, 11.186], [4.399, 2.02, 8.308], [7.486, 9.611, 6.255], [4.823, 1.127, 9.644], [3.502, 0.443, 10.285], [1.779, 1.493, 11.777], [7.342, 4.555, 12.524], [7.993, 0.663, 6.114], [10.472, 0.589, 6.498], [8.596, 8.468, 5.84], [7.024, 9.265, 17.105], [6.487, 7.802, 11.38], [9.773, 7.464, 6.396], [3.448, 8.718, 5.352], [9.188, 4.302, 8.526], [2.396, 7.586, 11.893], [3.411, 1.947, 7.011], [7.939, 8.592, 11.418], [0.634, 7.739, 5.507], [3.92, 1.647, 14.24], [2.069, 1.305, 7.669], [1.004, 6.96, 12.583], [8.941, 7.594, 12.253], [8.171, 10.395, 13.731], [10.236, 6.888, 11.577], [8.321, 3.231, 10.607], [2.666, 6.396, 6.304], [0.243, 10.16, 8.894], [8.55, 8.821, 9.925], [2.541, 4.045, 10.741], [10.633, 4.764, 16.568], [9.349, 5.873, 6.324], [5.814, 10.28, 9.642], [2.848, 0.276, 11.744], [0.285, 7.832, 10.383], [8.902, 1.745, 8.392], [5.44, 2.264, 10.587], [9.834, 4.478, 7.037], [4.833, 5.53, 10.593], [1.341, 3.035, 11.36], [0.325, 2.792, 10.074], [1.863, 9.152, 7.192], [10.144, 7.732, 7.973], [6.03, 9.548, 5.482], [9.42, 3.087, 6.232], [0.948, 4.583, 7.186], [9.185, 1.55, 6.792], [3.348, 5.159, 8.37], [6.046, 6.578, 10.332], [7.209, 9.273, 7.818], [2.166, 7.961, 6.078], [7.94, 5.548, 16.31], [10.037, 8.715, 9.255], [2.426, 1.91, 14.758], [1.078, 0.036, 7.554], [4.611, 9.432, 7.661], [5.838, 8.989, 8.616], [5.655, 7.423, 9.004], [3.296, 8.947, 15.209], [1.472, 3.0, 18.329], [1.924, 4.765, 24.252], [0.885, 4.725, 20.73], [8.935, 6.044, 18.974], [4.363, 1.256, 24.302], [2.331, 8.146, 16.668], [4.814, 2.909, 18.88], [1.959, 3.018, 22.296], [8.844, 3.204, 19.476], [1.923, 1.265, 24.249], [7.175, 8.259, 24.253], [2.055, 6.318, 15.656], [5.8, 4.759, 22.779], [0.552, 4.761, 22.777], [8.468, 6.508, 23.877], [0.335, 8.376, 16.66], [6.69, 2.992, 19.778], [6.006, 8.373, 16.242], [1.995, 5.037, 17.416], [3.869, 0.488, 13.026], [4.365, 4.758, 24.303], [5.8, 1.257, 22.78], [9.613, 1.26, 24.305], [5.037, 6.275, 14.871], [1.961, 10.009, 22.295], [0.676, 1.493, 20.596], [9.616, 4.76, 24.302], [8.397, 0.585, 19.269], [0.671, 8.182, 20.575], [9.932, 3.012, 22.487], [3.044, 1.19, 19.857], [1.084, 6.75, 18.431], [8.467, 10.007, 23.878], [9.937, 10.013, 22.489], [4.684, 3.007, 22.489], [7.146, 9.985, 20.229], [2.951, 4.906, 19.375], [7.21, 6.51, 22.294], [9.935, 6.51, 22.484], [3.245, 8.114, 20.343], [2.215, 3.109, 20.218], [5.942, 8.211, 20.65], [8.961, 4.365, 17.708], [8.466, 3.01, 23.88], [4.685, 10.006, 22.487], [7.211, 10.004, 22.296], [7.175, 4.762, 24.25], [1.925, 8.258, 24.246], [4.621, 8.139, 18.896], [1.961, 6.506, 22.29], [10.007, 8.177, 18.712], [6.117, 6.706, 18.601], [4.685, 6.507, 22.487], [0.549, 1.263, 22.779], [6.133, 1.222, 20.664], [7.023, 3.561, 17.765], [6.359, 4.782, 20.588], [2.019, 9.98, 20.026], [9.984, 1.597, 18.866], [9.617, 8.258, 24.299], [8.478, 8.381, 20.11], [0.552, 8.259, 22.774], [5.803, 8.257, 22.78], [3.216, 6.507, 23.875], [3.215, 3.009, 23.878], [4.365, 8.257, 24.303], [7.381, 6.597, 20.154], [3.216, 10.006, 23.877], [7.209, 3.008, 22.297], [7.172, 1.258, 24.25], [1.949, 6.463, 20.253], [6.925, 1.899, 15.694], [0.407, 10.088, 18.784], [3.061, 9.426, 18.189], [3.307, 5.291, 14.23], [0.279, 2.61, 14.805], [3.545, 1.898, 17.585], [7.47, 0.246, 16.67], [9.374, 7.205, 15.378], [5.068, 8.41, 14.289], [6.099, 9.578, 18.469], [5.792, 5.406, 16.897], [9.184, 1.127, 14.005], [7.39, 5.72, 10.126], [6.505, 2.456, 12.34], [3.39, 4.017, 16.432], [3.629, 6.856, 17.66], [4.803, 1.308, 15.615], [2.323, 9.218, 11.795], [9.558, 2.387, 17.011], [8.368, 8.41, 17.409]]}, "run_times": ["melt and quench of 2 cells with the learned potential PET-MAD, 64 runs (164 atoms): 2,636 to 8,797 s each on 4 vCPUs (AMD EPYC, Intel Xeon).", "r²SCAN relaxation, 127 runs (164 atoms): 116 to 1,249 s each on 16 vCPUs (AMD EPYC, Intel Xeon).", "HSE06 single point, 4 runs (164 atoms): 659 to 1,110 s each on 16 vCPUs (Intel Xeon)."]}